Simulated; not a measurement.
{"material": "amorphous SrO on InAlAs₂", "family": "amorphous insulators on silicon, germanium and other cubic channels", "design": {"channel": "InAlAs2", "host": "Sr", "guest": null, "share": 0.4, "nitrogen": 0}, "what": "one periodic stack of amorphous SrO and InAlAs₂(001), with two interfaces", "formula": "Al24In24Sr69As40O81", "method": "A stack is periodic, with two abrupt interfaces on InAlAs₂(001), and has no native oxide, interlayer, hydrogen or fixed charge. Both of the channel's faces end in Al and In. The insulator has just enough extra anions to take the electrons of the faces' cut bonds. The channel is an unstrained, ordered cell of eight atoms, and not a random alloy. The insulator was melted and quenched between the faces by the learned potential PET-MAD, with every mass set to 25 u, under restraints that keep the channel whole, its back bonds free of anions, the anions apart and the film unpolarised. Then r²SCAN relaxed it for up to about eight steps at one k-point, with the channel's inner planes held, and lined up the two sides by the potentials at their atoms. The insulator's edges are medians over 6 cells of the glass alone, which PET-MAD quenched and r²SCAN relaxed. They are from PBE0 with 1/ε∞ of exact exchange, in one snapshot of PET-MAD's zero-point and 300 K vibrations. The channel's edges are HSE06's at r²SCAN's lattice, with the valence edge raised as spin–orbit coupling raises r²SCAN's. The code is our DFT code, but for the channel's lattice and spin–orbit shift and the glass's ε∞, which are VASP's.", "check_against_measurements": {"summary": "This method failed its check, against internal photoemission from one group on 12 channels and photoemission from seven groups on silicon. Between channels, a change in the insulator's conduction edge over the channel's valence edge was 0.68 eV off (root mean square), where 0.5 was allowed and predicting no change gives 0.70. A change of insulator was 0.69 eV off for electrons, against 0.64, and 0.87 for holes, against 0.92. Without silica, both were about twice as far off as predicting no change. Against internal photoemission, the conduction edges of insulators other than silica lay 0.5 eV too low on silicon, on average, and 0.5 eV too high on germanium. Barriers for holes were 0.7 eV too high on average, and Al₂O₃'s and HfO₂'s on silicon 0.9 to 2.3 eV too high. Nine of the alloy channels weren't compared, SiGe among them. The channel's gap, which the barrier for electrons subtracts, is unchecked, as are the density, the permittivity and the bonds.", "properties": {}}, "caveats": ["The potential feels no long-range field, and it sets where the ions near the interface end up, and so the interface's dipole. Melting eight pairs again in r²SCAN moved their mean barriers by up to 0.7 eV, and the standard errors leave that out.", "A stack has a gap if r²SCAN gives it over 0.3 eV at its one k-point. The others are averaged in, and the mean is unsound if they are the majority.", "By our own rule, a cell is partly crystallised if its cations' strongest Bragg peak is over half a perfect crystal's. Glassy ones have 0.15 to 0.4 of it, and some lie between.", "The hybrid's gaps of these glasses can miss those of real films by about 2 eV either way. Silica's is 9.9 eV against a measured 8.9 (Afanas'ev and Stesmans, 2000)."], "this_stack": {"electron_barrier_ev": 1.05, "hole_barrier_ev": 1.714, "r2scan_gap_at_one_k_point_ev": 2.054}, "mean_of_all_stacks": {"electron_barrier_ev": 1.174, "hole_barrier_ev": 1.589, "percent_with_a_gap": 100.0}, "partly_crystallised": false, "strongest_bragg_peak_of_the_cations": 0.212, "mean_atom_of_the_channel_faces": {"bonds_to_insulator_anions": 2.0, "bonds_to_insulator_cations": 0.0, "bonds_along_the_face": 0.0, "share_with_under_four_bonds": 0.0}, "largest_force_left_ev_angstrom": 0.283, "quench_ps": 13.8, "structure_from_learned_potential": {"lattice_angstrom": [[11.771, 0.0, 0.0], [0.0, 11.771, 0.0], [0.0, 0.0, 39.43]], "sites_fractional": [["Al", 0.0385, 0.0161, 0.3777], ["In", 0.2455, 0.2358, 0.3773], ["Al", 0.9756, 0.4713, 0.3797], ["In", 0.2636, 0.7657, 0.3701], ["Al", 0.4797, 0.9763, 0.3768], ["In", 0.7783, 0.2585, 0.3674], ["Al", 0.5053, 0.5071, 0.3689], ["In", 0.7207, 0.702, 0.3716], ["As", 0.1153, 0.3722, 0.3407], ["As", 0.3909, 0.1239, 0.3376], ["As", 0.1106, 0.8731, 0.3361], ["As", 0.389, 0.6321, 0.3331], ["As", 0.6193, 0.3691, 0.3343], ["As", 0.9038, 0.1159, 0.3359], ["As", 0.6155, 0.8695, 0.3388], ["As", 0.8913, 0.6157, 0.3378], ["Al", 0.0053, 0.2515, 0.2989], ["In", 0.2511, 0.0016, 0.2992], ["Al", 0.9972, 0.747, 0.2987], ["In", 0.248, 0.4983, 0.3], ["Al", 0.4993, 0.2476, 0.2982], ["In", 0.7514, 0.9991, 0.2996], ["Al", 0.5028, 0.7548, 0.2973], ["In", 0.7524, 0.5004, 0.2978], ["As", 0.1142, 0.125, 0.2612], ["As", 0.3858, 0.375, 0.2612], ["As", 0.1142, 0.625, 0.2612], ["As", 0.3858, 0.875, 0.2612], ["As", 0.6142, 0.125, 0.2612], ["As", 0.8858, 0.375, 0.2612], ["As", 0.6142, 0.625, 0.2612], ["As", 0.8858, 0.875, 0.2612], ["Al", 0.0, 0.0, 0.2239], ["In", 0.25, 0.25, 0.2239], ["Al", 0.0, 0.5, 0.2239], ["In", 0.25, 0.75, 0.2239], ["Al", 0.5, 0.0, 0.2239], ["In", 0.75, 0.25, 0.2239], ["Al", 0.5, 0.5, 0.2239], ["In", 0.75, 0.75, 0.2239], ["As", 0.1142, 0.375, 0.1866], ["As", 0.3858, 0.125, 0.1866], ["As", 0.1142, 0.875, 0.1866], ["As", 0.3858, 0.625, 0.1866], ["As", 0.6142, 0.375, 0.1866], ["As", 0.8858, 0.125, 0.1866], ["As", 0.6142, 0.875, 0.1866], ["As", 0.8858, 0.625, 0.1866], ["Al", 0.0, 0.25, 0.1493], ["In", 0.25, 0.0, 0.1493], ["Al", 0.0, 0.75, 0.1493], ["In", 0.25, 0.5, 0.1493], ["Al", 0.5, 0.25, 0.1493], ["In", 0.75, 0.0, 0.1493], ["Al", 0.5, 0.75, 0.1493], ["In", 0.75, 0.5, 0.1493], ["As", 0.1142, 0.125, 0.1119], ["As", 0.3858, 0.375, 0.1119], ["As", 0.1142, 0.625, 0.1119], ["As", 0.3858, 0.875, 0.1119], ["As", 0.6142, 0.125, 0.1119], ["As", 0.8858, 0.375, 0.1119], ["As", 0.6142, 0.625, 0.1119], ["As", 0.8858, 0.875, 0.1119], ["Al", 0.0035, 0.0001, 0.0756], ["In", 0.2488, 0.2503, 0.0732], ["Al", 0.0045, 0.4983, 0.075], ["In", 0.251, 0.7466, 0.0739], ["Al", 0.5043, 0.9983, 0.074], ["In", 0.7472, 0.2512, 0.0744], ["Al", 0.4952, 0.5052, 0.0739], ["In", 0.7492, 0.7493, 0.0733], ["As", 0.1133, 0.3776, 0.0353], ["As", 0.3975, 0.1302, 0.036], ["As", 0.1228, 0.883, 0.0379], ["As", 0.3779, 0.6218, 0.0329], ["As", 0.6076, 0.3794, 0.0371], ["As", 0.8933, 0.1292, 0.0391], ["As", 0.6083, 0.8708, 0.0333], ["As", 0.8962, 0.6259, 0.0376], ["Al", 0.9795, 0.2679, 0.9982], ["In", 0.2782, 0.9879, 0.0017], ["Al", 0.0004, 0.768, 0.0003], ["In", 0.2584, 0.4808, 0.9936], ["Al", 0.4864, 0.2714, 0.9961], ["In", 0.7752, 0.9864, 0.0053], ["Al", 0.4689, 0.757, 0.9925], ["In", 0.7703, 0.48, 0.0052], ["O", 0.8927, 0.8609, 0.9889], ["Sr", 0.9892, 0.3184, 0.7679], ["O", 0.3238, 0.5566, 0.6936], ["Sr", 0.6294, 0.8451, 0.6768], ["O", 0.7886, 0.2654, 0.7978], ["Sr", 0.515, 0.6002, 0.5057], ["O", 0.832, 0.8342, 0.6695], ["O", 0.0596, 0.9166, 0.9046], ["Sr", 0.5161, 0.2527, 0.4049], ["O", 0.0333, 0.5349, 0.4148], ["O", 0.5388, 0.7859, 0.4767], ["Sr", 0.2279, 0.2495, 0.9417], ["O", 0.0924, 0.71, 0.6871], ["Sr", 0.1884, 0.0863, 0.6078], ["O", 0.47, 0.4118, 0.5342], ["Sr", 0.0838, 0.5063, 0.698], ["O", 0.3824, 0.56, 0.4632], ["Sr", 0.3063, 0.3515, 0.6313], ["O", 0.0409, 0.2099, 0.9632], ["Sr", 0.8667, 0.7059, 0.7195], ["O", 0.8663, 0.3534, 0.4782], ["Sr", 0.2455, 0.4887, 0.4239], ["Sr", 0.674, 0.1351, 0.8379], ["Sr", 0.4589, 0.713, 0.4276], ["Sr", 0.5163, 0.5338, 0.672], ["O", 0.0678, 0.7125, 0.9655], ["O", 0.0679, 0.3715, 0.8252], ["Sr", 0.4531, 0.2237, 0.5621], ["Sr", 0.7592, 0.9775, 0.4088], ["Sr", 0.7552, 0.2401, 0.9317], ["Sr", 0.03, 0.5665, 0.8021], ["O", 0.6399, 0.3918, 0.898], ["O", 0.5883, 0.3173, 0.4611], ["O", 0.9007, 0.4339, 0.5582], ["O", 0.9378, 0.1854, 0.7193], ["O", 0.8678, 0.3837, 0.3934], ["Sr", 0.5563, 0.1787, 0.6636], ["Sr", 0.5856, 0.6255, 0.7489], ["O", 0.4952, 0.2318, 0.825], ["Sr", 0.4849, 0.2568, 0.8848], ["O", 0.7535, 0.5442, 0.9563], ["Sr", 0.5221, 0.6909, 0.5866], ["Sr", 0.0374, 0.3169, 0.5246], ["O", 0.7853, 0.7606, 0.9021], ["O", 0.6024, 0.5869, 0.3929], ["O", 0.5643, 0.2219, 0.9624], ["Sr", 0.4236, 0.9428, 0.6142], ["O", 0.9193, 0.4754, 0.6542], ["O", 0.3851, 0.3611, 0.9784], ["O", 0.6594, 0.2151, 0.5642], ["Sr", 0.547, 0.0257, 0.9488], ["O", 0.8686, 0.1578, 0.8821], ["O", 0.8518, 0.6239, 0.8309], ["O", 0.2188, 0.0278, 0.9545], ["Sr", 0.2884, 0.3019, 0.8176], ["O", 0.9775, 0.7025, 0.5948], ["O", 0.411, 0.4275, 0.391], ["O", 0.5696, 0.4242, 0.7315], ["Sr", 0.2809, 0.4866, 0.5467], ["O", 0.1573, 0.6416, 0.8485], ["Sr", 0.1517, 0.4649, 0.8807], ["Sr", 0.2601, 0.7215, 0.7265], ["O", 0.4293, 0.1255, 0.5004], ["O", 0.929, 0.4968, 0.7398], ["O", 0.3481, 0.6971, 0.5391], ["Sr", 0.8911, 0.3405, 0.8524], ["Sr", 0.9312, 0.2105, 0.4434], ["O", 0.2215, 0.8655, 0.6237], ["Sr", 0.1417, 0.167, 0.709], ["O", 0.6453, 0.0325, 0.7139], ["O", 0.513, 0.3733, 0.6361], ["Sr", 0.5603, 0.9207, 0.7598], ["Sr", 0.9989, 0.7431, 0.4133], ["Sr", 0.7432, 0.7804, 0.475], ["O", 0.3131, 0.2442, 0.426], ["Sr", 0.3209, 0.6436, 0.8088], ["O", 0.9912, 0.7412, 0.4749], ["O", 0.2361, 0.5362, 0.6047], ["O", 0.1849, 0.4643, 0.9467], ["O", 0.4083, 0.4673, 0.7989], ["Sr", 0.9567, 0.2658, 0.655], ["Sr", 0.7808, 0.1073, 0.7567], ["O", 0.9512, 0.4834, 0.8956], ["O", 0.3746, 0.1432, 0.6273], ["O", 0.6843, 0.9904, 0.7995], ["O", 0.3754, 0.8851, 0.3915], ["Sr", 0.9826, 0.7458, 0.8734], ["O", 0.7838, 0.7642, 0.4159], ["Sr", 0.6186, 0.1123, 0.4712], ["Sr", 0.8353, 0.6228, 0.5522], ["O", 0.7867, 0.9871, 0.469], ["O", 0.8698, 0.3525, 0.9837], ["Sr", 0.7408, 0.7452, 0.959], ["Sr", 0.5553, 0.4858, 0.9472], ["O", 0.0073, 0.0647, 0.6422], ["O", 0.1986, 0.275, 0.7558], ["Sr", 0.0061, 0.0145, 0.9549], ["Sr", 0.7759, 0.8077, 0.8123], ["Sr", 0.4279, 0.898, 0.5194], ["Sr", 0.1891, 0.7953, 0.5687], ["O", 0.6983, 0.6134, 0.6915], ["O", 0.7361, 0.1865, 0.4132], ["O", 0.0498, 0.145, 0.4897], ["Sr", 0.9664, 0.5355, 0.4762], ["O", 0.5583, 0.8843, 0.5669], ["O", 0.4305, 0.7539, 0.7614], ["O", 0.3808, 0.8627, 0.9769], ["O", 0.1953, 0.5894, 0.7639], ["O", 0.2267, 0.9164, 0.4823], ["O", 0.6281, 0.0044, 0.6365], ["O", 0.5311, 0.0424, 0.4127], ["O", 0.7507, 0.2538, 0.6576], ["O", 0.1499, 0.3176, 0.6697], ["Sr", 0.219, 0.7058, 0.4812], ["Sr", 0.7194, 0.367, 0.5219], ["Sr", 0.2291, 0.0987, 0.5177], ["Sr", 0.7707, 0.4157, 0.7042], ["O", 0.694, 0.5862, 0.5927], ["Sr", 0.7803, 0.9624, 0.8934], ["Sr", 0.331, 0.4314, 0.7425], ["O", 0.9673, 0.9575, 0.4113], ["Sr", 0.2722, 0.6792, 0.6461], ["O", 0.4776, 0.7384, 0.6432], ["Sr", 0.9998, 0.9519, 0.4757], ["Sr", 0.0285, 0.0503, 0.8612], ["O", 0.5413, 0.6875, 0.9615], ["O", 0.7148, 0.7773, 0.7537], ["Sr", 0.7658, 0.5645, 0.8856], ["Sr", 0.8125, 0.6466, 0.6393], ["Sr", 0.6975, 0.0197, 0.5819], ["Sr", 0.4016, 0.3363, 0.48], ["Sr", 0.0338, 0.5081, 0.6035], ["O", 0.2174, 0.2677, 0.5615], ["Sr", 0.2098, 0.8256, 0.9346], ["Sr", 0.2995, 0.0293, 0.4363], ["O", 0.1451, 0.0994, 0.3933], ["O", 0.2828, 0.9765, 0.5623], ["O", 0.9145, 0.91, 0.842], ["Sr", 0.8126, 0.0489, 0.672], ["O", 0.2797, 0.2914, 0.883], ["O", 0.144, 0.4829, 0.4984], ["O", 0.6018, 0.0812, 0.895], ["Sr", 0.9848, 0.5152, 0.9529], ["Sr", 0.0251, 0.8485, 0.645], ["O", 0.7551, 0.0225, 0.9541], ["Sr", 0.5878, 0.3688, 0.7926], ["O", 0.2286, 0.7009, 0.4172], ["Sr", 0.6955, 0.3707, 0.6082], ["Sr", 0.7236, 0.445, 0.4403], ["O", 0.7343, 0.5754, 0.4962]]}, "structure_after_r2scan": {"lattice_angstrom": [[11.771, 0.0, 0.0], [0.0, 11.771, 0.0], [0.0, 0.0, 39.43]], "sites_fractional": [["Al", 0.0376, 0.0198, 0.3786], ["In", 0.2393, 0.2334, 0.3767], ["Al", 0.9728, 0.4791, 0.3804], ["In", 0.2619, 0.7738, 0.3705], ["Al", 0.4786, 0.9789, 0.3765], ["In", 0.7802, 0.2683, 0.3694], ["Al", 0.5155, 0.5151, 0.3694], ["In", 0.7229, 0.7126, 0.372], ["As", 0.1115, 0.3743, 0.341], ["As", 0.3903, 0.1271, 0.3374], ["As", 0.1076, 0.8764, 0.336], ["As", 0.3879, 0.634, 0.3343], ["As", 0.6197, 0.3719, 0.3343], ["As", 0.9021, 0.1217, 0.3373], ["As", 0.6136, 0.8727, 0.3379], ["As", 0.8908, 0.6218, 0.3379], ["Al", 0.0047, 0.2525, 0.2991], ["In", 0.2516, 0.0023, 0.2995], ["Al", 0.9979, 0.7483, 0.2987], ["In", 0.2486, 0.499, 0.3004], ["Al", 0.5004, 0.2491, 0.2983], ["In", 0.7526, 0.0009, 0.3], ["Al", 0.5021, 0.7542, 0.2976], ["In", 0.7541, 0.5024, 0.2982], ["As", 0.1142, 0.125, 0.2612], ["As", 0.3858, 0.375, 0.2612], ["As", 0.1142, 0.625, 0.2612], ["As", 0.3858, 0.875, 0.2612], ["As", 0.6142, 0.125, 0.2612], ["As", 0.8858, 0.375, 0.2612], ["As", 0.6142, 0.625, 0.2612], ["As", 0.8858, 0.875, 0.2612], ["Al", 0.0, 0.0, 0.2239], ["In", 0.25, 0.25, 0.2239], ["Al", 0.0, 0.5, 0.2239], ["In", 0.25, 0.75, 0.2239], ["Al", 0.5, 0.0, 0.2239], ["In", 0.75, 0.25, 0.2239], ["Al", 0.5, 0.5, 0.2239], ["In", 0.75, 0.75, 0.2239], ["As", 0.1142, 0.375, 0.1866], ["As", 0.3858, 0.125, 0.1866], ["As", 0.1142, 0.875, 0.1866], ["As", 0.3858, 0.625, 0.1866], ["As", 0.6142, 0.375, 0.1866], ["As", 0.8858, 0.125, 0.1866], ["As", 0.6142, 0.875, 0.1866], ["As", 0.8858, 0.625, 0.1866], ["Al", 0.0, 0.25, 0.1493], ["In", 0.25, 0.0, 0.1493], ["Al", 0.0, 0.75, 0.1493], ["In", 0.25, 0.5, 0.1493], ["Al", 0.5, 0.25, 0.1493], ["In", 0.75, 0.0, 0.1493], ["Al", 0.5, 0.75, 0.1493], ["In", 0.75, 0.5, 0.1493], ["As", 0.1142, 0.125, 0.1119], ["As", 0.3858, 0.375, 0.1119], ["As", 0.1142, 0.625, 0.1119], ["As", 0.3858, 0.875, 0.1119], ["As", 0.6142, 0.125, 0.1119], ["As", 0.8858, 0.375, 0.1119], ["As", 0.6142, 0.625, 0.1119], ["As", 0.8858, 0.875, 0.1119], ["Al", 0.0006, 0.0009, 0.0748], ["In", 0.2469, 0.2515, 0.0737], ["Al", 0.0035, 0.4995, 0.0744], ["In", 0.2502, 0.747, 0.0734], ["Al", 0.5016, 0.9996, 0.0736], ["In", 0.7452, 0.253, 0.074], ["Al", 0.4938, 0.5066, 0.0735], ["In", 0.7475, 0.7512, 0.0733], ["As", 0.11, 0.3741, 0.0355], ["As", 0.3898, 0.1293, 0.0368], ["As", 0.1175, 0.8801, 0.0379], ["As", 0.3762, 0.6213, 0.0322], ["As", 0.6066, 0.3819, 0.0371], ["As", 0.8837, 0.125, 0.0381], ["As", 0.6049, 0.8699, 0.0339], ["As", 0.8956, 0.6308, 0.0381], ["Al", 0.9712, 0.2645, 0.9988], ["In", 0.2667, 0.9897, 0.0011], ["Al", 0.9947, 0.77, 0.9989], ["In", 0.2569, 0.4748, 0.9934], ["Al", 0.4844, 0.2676, 0.9978], ["In", 0.7659, 0.9841, 0.002], ["Al", 0.4671, 0.7628, 0.9928], ["In", 0.7676, 0.4884, 0.0052], ["O", 0.8906, 0.8648, 0.986], ["Sr", 0.9625, 0.3048, 0.7676], ["O", 0.3509, 0.5982, 0.7007], ["Sr", 0.6124, 0.8659, 0.681], ["O", 0.7725, 0.2436, 0.7997], ["Sr", 0.5013, 0.609, 0.5066], ["O", 0.8157, 0.8434, 0.6751], ["O", 0.0605, 0.9085, 0.8997], ["Sr", 0.5121, 0.2559, 0.4055], ["O", 0.0364, 0.5403, 0.415], ["O", 0.5304, 0.7952, 0.4776], ["Sr", 0.2169, 0.2441, 0.9414], ["O", 0.0905, 0.7101, 0.6851], ["Sr", 0.1752, 0.0877, 0.6111], ["O", 0.4602, 0.4183, 0.5334], ["Sr", 0.0489, 0.5166, 0.7023], ["O", 0.3611, 0.5625, 0.4657], ["Sr", 0.2748, 0.3594, 0.6305], ["O", 0.0313, 0.2062, 0.9637], ["Sr", 0.8178, 0.7019, 0.7257], ["O", 0.8519, 0.3623, 0.4849], ["Sr", 0.2495, 0.4959, 0.4185], ["Sr", 0.6344, 0.1424, 0.8365], ["Sr", 0.4516, 0.7155, 0.4285], ["Sr", 0.5061, 0.5428, 0.665], ["O", 0.0621, 0.7099, 0.9648], ["O", 0.0524, 0.3531, 0.8244], ["Sr", 0.4446, 0.2614, 0.5753], ["Sr", 0.758, 0.9883, 0.4083], ["Sr", 0.7311, 0.2294, 0.9294], ["Sr", 0.0119, 0.5492, 0.801], ["O", 0.6234, 0.3927, 0.9013], ["O", 0.5812, 0.3133, 0.4655], ["O", 0.8921, 0.4251, 0.5757], ["O", 0.9209, 0.1545, 0.7277], ["O", 0.8586, 0.4012, 0.3945], ["Sr", 0.5358, 0.2129, 0.6661], ["Sr", 0.5211, 0.6175, 0.7453], ["O", 0.4648, 0.2369, 0.8209], ["Sr", 0.4618, 0.2753, 0.8814], ["O", 0.7508, 0.554, 0.9566], ["Sr", 0.5161, 0.7137, 0.5856], ["Sr", 0.0149, 0.3307, 0.5338], ["O", 0.7707, 0.7613, 0.8934], ["O", 0.6086, 0.598, 0.3938], ["O", 0.5671, 0.2051, 0.9677], ["Sr", 0.4131, 0.9588, 0.6176], ["O", 0.8934, 0.4952, 0.6583], ["O", 0.387, 0.3583, 0.9783], ["O", 0.6445, 0.2303, 0.5669], ["Sr", 0.5271, 0.0229, 0.9466], ["O", 0.8693, 0.1351, 0.8841], ["O", 0.8514, 0.6032, 0.8344], ["O", 0.207, 0.0256, 0.9536], ["Sr", 0.2612, 0.295, 0.8119], ["O", 0.9608, 0.72, 0.5975], ["O", 0.4299, 0.4409, 0.3956], ["O", 0.5417, 0.3961, 0.7185], ["Sr", 0.2694, 0.5016, 0.5501], ["O", 0.1437, 0.6239, 0.8471], ["Sr", 0.1339, 0.4512, 0.8802], ["Sr", 0.2325, 0.7336, 0.731], ["O", 0.4007, 0.1165, 0.4905], ["O", 0.8989, 0.4925, 0.7428], ["O", 0.342, 0.7079, 0.5404], ["Sr", 0.8806, 0.3187, 0.8533], ["Sr", 0.896, 0.197, 0.4565], ["O", 0.2057, 0.8802, 0.6275], ["Sr", 0.1088, 0.172, 0.7038], ["O", 0.6522, 0.0129, 0.7265], ["O", 0.4927, 0.3767, 0.6271], ["Sr", 0.5422, 0.9079, 0.7702], ["Sr", 0.9972, 0.7511, 0.4133], ["Sr", 0.7388, 0.7871, 0.4751], ["O", 0.3049, 0.2588, 0.4247], ["Sr", 0.3022, 0.6319, 0.8076], ["O", 0.9788, 0.7463, 0.4742], ["O", 0.2316, 0.5575, 0.6083], ["O", 0.1817, 0.4584, 0.9468], ["O", 0.4106, 0.4748, 0.7862], ["Sr", 0.9407, 0.2905, 0.642], ["Sr", 0.7932, 0.0593, 0.7692], ["O", 0.9379, 0.4547, 0.8981], ["O", 0.351, 0.1582, 0.6331], ["O", 0.6629, 0.9643, 0.8154], ["O", 0.3778, 0.8863, 0.3924], ["Sr", 0.9798, 0.7421, 0.8687], ["O", 0.7832, 0.7786, 0.4161], ["Sr", 0.598, 0.1028, 0.4712], ["Sr", 0.835, 0.6118, 0.5543], ["O", 0.7833, 0.0041, 0.4689], ["O", 0.8668, 0.358, 0.9862], ["Sr", 0.7371, 0.759, 0.9523], ["Sr", 0.5508, 0.4937, 0.9499], ["O", 0.0013, 0.0884, 0.6491], ["O", 0.177, 0.273, 0.7535], ["Sr", 0.9854, 0.019, 0.9459], ["Sr", 0.7516, 0.7731, 0.8197], ["Sr", 0.4115, 0.9064, 0.5209], ["Sr", 0.1791, 0.8014, 0.5728], ["O", 0.6723, 0.6186, 0.6917], ["O", 0.7268, 0.2029, 0.4147], ["O", 0.0311, 0.1481, 0.4999], ["Sr", 0.9544, 0.5403, 0.4748], ["O", 0.5457, 0.9098, 0.569], ["O", 0.3922, 0.7647, 0.768], ["O", 0.3763, 0.8679, 0.9776], ["O", 0.1715, 0.5772, 0.7609], ["O", 0.2103, 0.9204, 0.4844], ["O", 0.6026, 0.0282, 0.6428], ["O", 0.5337, 0.0449, 0.412], ["O", 0.7441, 0.2663, 0.6579], ["O", 0.1182, 0.3456, 0.6694], ["Sr", 0.2036, 0.707, 0.4831], ["Sr", 0.6769, 0.3675, 0.5207], ["Sr", 0.2181, 0.1105, 0.5215], ["Sr", 0.7516, 0.4211, 0.7022], ["O", 0.6823, 0.5985, 0.5924], ["Sr", 0.7526, 0.9626, 0.8828], ["Sr", 0.3053, 0.4304, 0.7355], ["O", 0.966, 0.9642, 0.4125], ["Sr", 0.2706, 0.6991, 0.6507], ["O", 0.4718, 0.7596, 0.6415], ["Sr", 0.0015, 0.9526, 0.4776], ["Sr", 0.024, 0.037, 0.8558], ["O", 0.5385, 0.6978, 0.9606], ["O", 0.6712, 0.7497, 0.7629], ["Sr", 0.7628, 0.5512, 0.8875], ["Sr", 0.7907, 0.6665, 0.6411], ["Sr", 0.6813, 0.0421, 0.5884], ["Sr", 0.3906, 0.3368, 0.4804], ["Sr", 0.0288, 0.5381, 0.6127], ["O", 0.2085, 0.2863, 0.5688], ["Sr", 0.2017, 0.8251, 0.9346], ["Sr", 0.2994, 0.0339, 0.4395], ["O", 0.1531, 0.092, 0.3931], ["O", 0.2694, 0.9836, 0.5645], ["O", 0.9143, 0.8973, 0.8322], ["Sr", 0.8024, 0.0706, 0.6817], ["O", 0.2603, 0.2861, 0.8819], ["O", 0.104, 0.5124, 0.513], ["O", 0.5852, 0.105, 0.8951], ["Sr", 0.9813, 0.5082, 0.9537], ["Sr", 0.0096, 0.8591, 0.6501], ["O", 0.7329, 0.9975, 0.9501], ["Sr", 0.5661, 0.3433, 0.7791], ["O", 0.226, 0.7091, 0.4176], ["Sr", 0.6975, 0.3872, 0.6071], ["Sr", 0.7133, 0.4437, 0.4412], ["O", 0.7228, 0.5829, 0.4969]]}, "definitions": "The barrier for holes is the channel's valence edge less the insulator's, and that for electrons is the insulator's conduction edge less the channel's. By our own rule, the glass's valence edge passes over one filled level for every 20 anions, which in oxides usually puts it 0.2 to 0.7 eV under the highest, and with nitrogen can put it further. Its conduction edge passes over up to as many empty levels that are spread over fewer than ten atoms.", "run_times": ["r²SCAN and HSE06 on the channel's crystal in our DFT code (8 atoms): 322 s on 16 vCPUs (Intel Xeon).", "melt, quench and vibrations of the glass with PET-MAD, 6 runs (100 atoms): 852 to 1,405 s each on 4 vCPUs (AMD EPYC, Intel Xeon).", "r²SCAN relaxation of the glass in our DFT code, 6 runs (100 atoms): 129 to 1,080 s each on 16 vCPUs (AMD EPYC, Intel Xeon).", "levels of the glass in our DFT code, once with HSE06 and twice with dielectric-dependent PBE0, 6 runs (100 atoms): 289 to 394 s each on 16 vCPUs (AMD EPYC, Intel Xeon).", "melt and quench of the insulator on the channel with PET-MAD, 10 runs (238 atoms): 658 to 1,352 s each on 16 vCPUs (AMD EPYC, Intel Xeon).", "r²SCAN relaxation of the stack in our DFT code, 10 runs (238 atoms): 354 to 1,083 s each on 16 vCPUs (AMD EPYC, Intel Xeon)."]}